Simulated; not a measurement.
{"formula": "SiAs4Se8", "space_group": "F-43m", "property": "electric field gradients and quadrupole couplings", "method": {"name": "r²SCAN+rVV10", "program": "dft", "known_error": "In our tests on 74 crystals, 83 quadrupole couplings of various elements lay typically 10% from the measured ones, and within 25% four times in five, though small ones can be far off."}, "notes": ["The gradients are for atoms at rest. Vzz is the tensor's principal value of largest size. A coupling is the size of eQVzz/h, for the isotope's tabulated quadrupole moment Q (Stone, IAEA, INDC(NDS)-0833, 2021). A site's number counts its element's sites in the structure's order."], "caution": "The crystal's structure or ground state is in some doubt; see the notes after the results.", "values": {"sites": {"Si": {"Vzz_1e21_V_per_m2": 0.0}, "As": {"Vzz_1e21_V_per_m2": -5.02, "asymmetry": 0.0, "Vzz_axis": "along ⟨111⟩", "isotope": "75As", "quadrupole_coupling_size_MHz": 37.8, "highest_NQR_line_MHz": 18.9}, "Se1": {"Vzz_1e21_V_per_m2": 22.6, "asymmetry": 0.0}, "Se2": {"Vzz_1e21_V_per_m2": -1.09, "asymmetry": 0.0}}}, "structure": {"cell": {"a": 10.911}, "sites": [["Si", "4a", 0, 0, 0], ["As", "16e", 0.3853, 0.3853, 0.3853], ["Se", "16e", 0.1207, 0.1207, 0.1207], ["Se", "16e", 0.6193, 0.6193, 0.6193]], "relaxed_in": "r²SCAN+rVV10", "starting_structure": "a calculated one from the Open Quantum Materials Database"}, "ground_state": {"method": "r²SCAN+rVV10", "program": "dft", "energy_above_hull_meV_per_atom": 49, "magnetic_order": "none"}, "notes_on_the_results": {"notes": ["Among the atoms of As, Vzz lies along 4 different directions.", "By Löwdin's projections, As's p orbital along the axis of Vzz holds 0.95 electrons, and the two across it 0.87 each on average. These counts move charge from anions to cations, so they compare only between sites with like neighbours, and to about 0.03 electron. In our tests an imbalance of under 0.2 electron followed the gradient poorly.", "The remaining notes are on the crystal's structure and ground state.", "At its size, the gap in r²SCAN+rVV10 is typically 20 to 40% too narrow, by our tests, and can be under half the real one."]}, "run_times": {"this_property": ["r²SCAN+rVV10 single point with electric field gradients (13 atoms, 5×5×5 k-mesh): 15 s on 4 vCPUs (AMD EPYC).", "r²SCAN+rVV10 single point (13 atoms, 5×5×5 k-mesh): 22 s on 4 vCPUs (AMD EPYC).", "Together these used 2.5 vCPU-minutes."]}}